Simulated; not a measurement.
{"material": "amorphous SiO₂/largely crystalline HfO₂ with an oxide layer of 75% Ge and 25% Zr", "family": "dipole layers between amorphous silica and largely crystalline hafnia", "design": {"dopant": "Zr", "codopant": "Ge", "share": 75}, "added_cations_1e14_per_cm2": {"Ge": 5.44, "Zr": 1.81}, "method": "Learned potentials made this structure. NEP89 quenched the two films, and PET-MAD relaxed them, and then, with every mass set to 25 u, melted the middle of the stack at 5000 K, held it at 3200 K for 4.5 ps, cooled it to 1400 K in 9 ps and then to 100 K, and relaxed it. r²SCAN at 500 eV (PAW, Γ point, dipole correction) then relaxed it for up to 12 steps, towards 0.12 eV/Å. Atoms tagged 0 stayed where the potentials put them, and those tagged 2 moved as one body. The undoped stacks' and crystalline oxides' values were calculated beforehand in the DFT code, with the same PAW files. A threshold shift is the vacuum step of a blank, which is the same stack with a layer of HfO₂, less this stack's.", "check_against_measurements": "This method missed its check: for six elements, differences between mean shifts were 0.32 V off, where 0.25 was allowed and predicting no change gives 0.44. That supports a large change's direction, and not its size. The other quantities are unchecked. No measured shift was compared for Ge. No measured shift was compared for Zr.", "limits": "There is no silicon channel, gate metal or fixed charge, and the layer was put at the interface by hand. The potentials have no explicit long-range electrostatics. PET-MAD's energies favour large dipoles more than r²SCAN's do, so it probably exaggerates differences between layers. The slab's free faces can set its gap. The melt's height is fixed by an assumed volume for each oxide, which the added thickness mostly repeats.", "note": "This is one small glass. Its step scatters from glass to glass by 0.6 to 1.2 V, depending on the layer, so only the mean of many is a prediction. A state's shares are as the DFT code divides it among the atoms, and another division would give other shares.", "zero_of_the_shifts": "The blank only adds HfO₂ to HfO₂, which should shift nothing, yet its vacuum step lies 0.26 ± 0.05 V from that of the stack with no layer, for an unknown cause. So the zero of these shifts is unsure by about that much, and those from the blank were mostly more negative than the measured ones. This layer's mean shift is negative from the blank and positive from the stack with no layer, so the calculation doesn't show which way it moves a threshold.", "threshold_shift_of_all_cells_V": {"mean": -0.076, "standard_error": 0.07, "cells": 124, "mean_from_the_stack_with_no_layer": 0.179}, "r2SCAN": {"vacuum_step_hafnia_less_silica_eV": -0.707, "slab_gap_eV": 3.93, "highest_filled_state_shares": {"Si": 0.0, "O": 0.95, "Hf": 0.05, "Ge": 0.0, "Zr": 0.0}, "lowest_empty_state_shares": {"Si": 0.03, "O": 0.59, "Hf": 0.1, "Ge": 0.24, "Zr": 0.04}, "threshold_shift_V": -1.071, "largest_force_left_eV_per_angstrom": 0.053, "dopants": {"Ge": {"effective_coordination_number": 4.17, "oxygen_bond_angstrom": 1.78, "share_of_its_oxygens_on_Si": 0.27, "share_of_its_oxygens_on_Hf": 0.59}, "Zr": {"effective_coordination_number": 5.64, "oxygen_bond_angstrom": 2.112, "share_of_its_oxygens_on_Si": 0.08, "share_of_its_oxygens_on_Hf": 0.75}}, "Si_O_Si_bridges": 44, "oxygens_on_one_Si": 8, "O_O_bonds": 0}, "structure_from_the_learned_potentials": {"cell_angstrom": [10.5, 10.5, 29.0], "elements": "Si O O Si O O O O O O O O O O Si O O O O Si O Si O Si O O O Si O O Si O Si Si O O O O O Si O O Si Si Si Si Si O O O O O O Si Si O O O Si Si Si Si O O O O O O Si Si O O O O O Hf O O Hf Hf O O O Hf Hf O Hf O Hf O O Hf O O O O O O O O O O Hf Hf O Hf O Hf Hf Hf O O Hf O O O O O O O O Hf O O O O O O Hf O O Hf O Hf Hf O Hf O Hf Hf Hf O O O O O O O O Ge O Ge O O O O Ge Ge O Zr O Zr Ge O O O Ge O", "tags": "011000001100101101111111010100100110011011101011111001101100001100000110122221121212221222111222221221211121111121112211121121211222111122212122111111111111111111111111", "positions_angstrom": [[5.218, 5.362, 7.914], [1.611, 6.266, 11.4], [8.412, 3.891, 9.266], [4.324, 3.213, 6.025], [1.137, 1.319, 5.841], [6.629, 0.207, 6.044], [0.399, 10.289, 7.995], [4.559, 6.758, 7.355], [3.997, 4.973, 11.327], [3.523, 1.84, 12.355], [2.836, 3.386, 5.383], [2.194, 7.564, 6.571], [0.903, 8.206, 9.836], [7.838, 1.337, 8.161], [1.022, 2.803, 9.145], [9.648, 6.243, 10.037], [4.456, 1.588, 6.154], [9.164, 9.378, 9.806], [6.373, 6.445, 11.458], [0.032, 0.338, 13.499], [5.571, 5.233, 9.434], [4.578, 9.66, 9.34], [4.178, 0.028, 10.635], [7.788, 3.118, 12.182], [0.028, 6.51, 5.423], [9.464, 10.429, 12.32], [10.154, 7.907, 7.576], [0.342, 7.043, 10.832], [5.563, 3.87, 5.149], [4.366, 4.037, 7.448], [2.03, 2.359, 12.007], [4.326, 9.26, 6.203], [7.028, 4.199, 5.851], [9.626, 4.953, 9.042], [9.935, 7.887, 11.971], [3.38, 8.829, 8.567], [7.637, 2.713, 6.059], [5.596, 8.528, 9.951], [7.355, 2.371, 13.56], [1.472, 2.885, 6.12], [8.242, 1.374, 17.619], [7.508, 8.822, 11.728], [6.137, 8.027, 11.399], [0.607, 7.782, 6.253], [2.652, 5.287, 12.182], [0.201, 0.11, 6.374], [9.021, 9.191, 11.416], [6.47, 3.924, 11.659], [0.949, 1.488, 12.837], [3.809, 7.114, 20.069], [5.258, 8.317, 12.708], [1.792, 2.91, 7.711], [9.182, 0.542, 6.062], [5.581, 5.111, 11.025], [8.557, 2.253, 9.356], [9.522, 5.233, 7.472], [8.123, 2.06, 10.938], [1.889, 2.244, 10.382], [10.381, 8.952, 8.808], [7.81, 1.194, 6.559], [5.103, 0.162, 6.596], [3.623, 8.076, 7.142], [0.566, 4.324, 9.444], [10.135, 1.956, 9.126], [5.194, 0.178, 8.203], [0.514, 9.245, 5.539], [6.644, 5.122, 7.146], [0.252, 3.848, 5.647], [9.777, 5.136, 5.885], [4.092, 0.33, 12.223], [1.883, 3.897, 12.466], [8.309, 4.967, 5.163], [3.671, 1.918, 20.076], [5.38, 8.498, 22.026], [5.382, 5.779, 21.842], [1.884, 7.034, 23.423], [1.883, 5.78, 21.842], [5.208, 4.632, 18.433], [8.99, 5.837, 19.683], [5.378, 1.778, 23.415], [0.108, 0.237, 20.008], [3.629, 0.485, 23.78], [7.069, 1.907, 19.81], [7.13, 9.616, 22.312], [0.131, 4.371, 22.329], [1.878, 3.254, 22.033], [3.645, 8.367, 18.568], [7.127, 2.926, 23.849], [8.877, 1.778, 23.418], [8.88, 3.257, 22.036], [6.89, 4.682, 16.637], [3.526, 3.316, 18.614], [0.174, 4.729, 20.283], [7.13, 8.18, 23.845], [1.874, 0.53, 21.828], [8.884, 5.785, 21.848], [8.877, 0.532, 21.829], [1.882, 8.5, 22.025], [9.988, 6.213, 17.698], [0.128, 2.925, 23.851], [5.379, 0.528, 21.828], [2.474, 7.862, 15.274], [3.63, 4.368, 22.322], [0.294, 8.196, 18.029], [9.059, 3.991, 18.346], [5.667, 6.155, 19.79], [3.632, 8.182, 23.844], [1.775, 5.876, 19.748], [7.097, 3.3, 18.292], [2.049, 0.568, 19.621], [7.014, 9.894, 20.143], [3.315, 4.546, 20.175], [5.381, 7.032, 23.424], [5.238, 7.123, 17.875], [3.625, 9.804, 20.185], [1.564, 4.326, 18.069], [7.127, 0.484, 23.784], [3.634, 5.737, 23.797], [3.844, 5.281, 16.193], [0.06, 7.323, 19.875], [9.758, 0.762, 14.852], [3.631, 9.617, 22.308], [7.185, 4.558, 20.071], [3.29, 5.961, 13.472], [7.131, 5.737, 23.802], [10.215, 8.555, 16.106], [8.881, 8.503, 22.034], [1.88, 9.526, 18.3], [8.609, 0.452, 19.521], [5.381, 3.253, 22.03], [0.138, 5.738, 23.805], [1.877, 1.778, 23.416], [4.38, 9.626, 15.283], [5.388, 0.716, 19.682], [6.032, 8.871, 14.437], [7.392, 7.046, 19.643], [0.132, 9.619, 22.31], [0.126, 0.484, 23.785], [8.883, 7.035, 23.43], [9.838, 7.704, 14.361], [7.13, 4.371, 22.327], [2.529, 1.664, 17.867], [3.628, 2.926, 23.845], [0.135, 8.181, 23.844], [8.494, 6.19, 14.53], [9.081, 3.986, 12.731], [10.137, 3.944, 15.668], [5.208, 2.156, 17.972], [5.382, 7.025, 15.211], [10.428, 4.524, 17.312], [4.79, 10.077, 17.998], [5.498, 5.699, 16.782], [0.438, 6.032, 13.97], [3.067, 9.788, 12.881], [4.767, 2.152, 15.177], [6.752, 0.277, 15.415], [6.084, 1.496, 14.307], [2.541, 9.505, 14.545], [5.543, 0.346, 13.03], [8.686, 10.327, 16.226], [8.047, 8.795, 14.731], [3.977, 0.823, 16.535], [3.625, 6.576, 15.013], [0.772, 9.397, 13.822], [2.245, 0.385, 15.549], [9.118, 9.505, 18.134], [9.612, 4.877, 14.219], [2.102, 7.075, 18.1]]}, "structure_after_r2SCAN": {"cell_angstrom": [10.5, 10.5, 29.0], "elements": "Si O O Si O O O O O O O O O O Si O O O O Si O Si O Si O O O Si O O Si O Si Si O O O O O Si O O Si Si Si Si Si O O O O O O Si Si O O O Si Si Si Si O O O O O O Si Si O O O O O Hf O O Hf Hf O O O Hf Hf O Hf O Hf O O Hf O O O O O O O O O O Hf Hf O Hf O Hf Hf Hf O O Hf O O O O O O O O Hf O O O O O O Hf O O Hf O Hf Hf O Hf O Hf Hf Hf O O O O O O O O Ge O Ge O O O O Ge Ge O Zr O Zr Ge O O O Ge O", "tags": "011000001100101101111111010100100110011011101011111001101100001100000110122221121212221222111222221221211121111121112211121121211222111122212122111111111111111111111111", "positions_angstrom": [[5.218, 5.362, 7.914], [1.452, 6.237, 11.364], [8.374, 3.903, 9.264], [4.324, 3.213, 6.025], [1.137, 1.319, 5.841], [6.629, 0.207, 6.044], [0.399, 10.289, 7.995], [4.559, 6.758, 7.355], [3.829, 4.936, 11.217], [3.331, 1.782, 12.367], [2.836, 3.386, 5.383], [2.194, 7.564, 6.571], [0.872, 8.228, 9.859], [7.838, 1.337, 8.161], [0.986, 2.824, 9.126], [9.562, 6.274, 9.992], [4.456, 1.588, 6.154], [9.093, 9.352, 9.725], [6.19, 6.402, 11.526], [-0.233, 0.406, 13.405], [5.547, 5.264, 9.432], [4.562, 9.662, 9.323], [4.086, 0.034, 10.58], [7.595, 3.087, 12.124], [0.028, 6.51, 5.423], [9.236, 10.472, 12.2], [10.154, 7.907, 7.576], [0.231, 7.071, 10.813], [5.563, 3.87, 5.149], [4.366, 4.037, 7.448], [1.873, 2.356, 11.987], [4.326, 9.26, 6.203], [7.028, 4.199, 5.851], [9.585, 4.962, 9.039], [9.805, 7.921, 11.911], [3.38, 8.829, 8.567], [7.637, 2.713, 6.059], [5.546, 8.501, 9.91], [7.138, 2.335, 13.49], [1.472, 2.885, 6.12], [7.838, 1.485, 17.475], [7.396, 8.752, 11.661], [6.008, 7.987, 11.377], [0.607, 7.782, 6.253], [2.51, 5.265, 12.104], [0.201, 0.11, 6.374], [8.875, 9.195, 11.324], [6.26, 3.848, 11.596], [0.708, 1.53, 12.731], [3.33, 7.252, 19.93], [5.07, 8.359, 12.614], [1.792, 2.91, 7.711], [9.182, 0.542, 6.062], [5.427, 5.085, 11.009], [8.515, 2.268, 9.346], [9.522, 5.233, 7.472], [7.998, 2.053, 10.889], [1.84, 2.257, 10.359], [10.381, 8.952, 8.808], [7.81, 1.194, 6.559], [5.103, 0.162, 6.596], [3.623, 8.076, 7.142], [0.53, 4.344, 9.434], [10.096, 1.982, 9.113], [5.194, 0.178, 8.203], [0.514, 9.245, 5.539], [6.644, 5.122, 7.146], [0.252, 3.848, 5.647], [9.777, 5.136, 5.885], [3.891, 0.279, 12.159], [1.751, 3.891, 12.454], [8.309, 4.967, 5.163], [3.197, 2.057, 19.904], [4.894, 8.622, 21.854], [4.895, 5.903, 21.669], [1.397, 7.158, 23.251], [1.396, 5.904, 21.669], [4.766, 4.737, 18.286], [8.505, 5.952, 19.53], [4.892, 1.902, 23.243], [-0.363, 0.432, 19.805], [3.142, 0.609, 23.607], [6.603, 2.025, 19.656], [6.643, 9.74, 22.14], [-0.356, 4.495, 22.157], [1.391, 3.377, 21.861], [3.171, 8.481, 18.425], [6.64, 3.05, 23.677], [8.391, 1.902, 23.245], [8.394, 3.381, 21.864], [6.493, 4.812, 16.522], [3.07, 3.44, 18.44], [-0.305, 4.84, 20.11], [6.643, 8.304, 23.673], [1.387, 0.654, 21.656], [8.398, 5.909, 21.676], [8.39, 0.655, 21.656], [1.396, 8.624, 21.853], [9.538, 6.316, 17.543], [-0.359, 3.049, 23.678], [4.892, 0.652, 21.655], [2.107, 7.917, 15.133], [3.144, 4.492, 22.15], [-0.15, 8.303, 17.908], [8.606, 4.086, 18.207], [5.189, 6.269, 19.637], [3.145, 8.306, 23.672], [1.304, 5.981, 19.592], [6.66, 3.399, 18.144], [1.581, 0.709, 19.439], [6.524, 10.017, 19.963], [2.858, 4.676, 20.0], [4.894, 7.156, 23.252], [4.762, 7.234, 17.735], [3.153, 9.942, 20.017], [1.116, 4.435, 17.923], [6.64, 0.608, 23.612], [3.147, 5.861, 23.624], [3.435, 5.336, 16.082], [-0.419, 7.433, 19.731], [9.443, 0.843, 14.714], [3.145, 9.741, 22.136], [6.716, 4.677, 19.914], [3.144, 6.024, 13.337], [6.645, 5.861, 23.63], [9.878, 8.671, 15.976], [8.395, 8.627, 21.862], [1.407, 9.643, 18.159], [8.14, 0.57, 19.356], [4.894, 3.376, 21.858], [-0.348, 5.862, 23.633], [1.39, 1.902, 23.244], [4.032, 9.693, 15.168], [4.918, 0.834, 19.526], [5.717, 8.914, 14.387], [6.91, 7.161, 19.466], [-0.354, 9.743, 22.138], [-0.361, 0.608, 23.613], [8.397, 7.159, 23.258], [9.532, 7.779, 14.253], [6.643, 4.495, 22.155], [2.103, 1.776, 17.674], [3.142, 3.05, 23.673], [-0.351, 8.305, 23.672], [8.146, 6.273, 14.335], [8.85, 4.0, 12.655], [9.712, 4.008, 15.572], [4.764, 2.268, 17.805], [5.009, 7.08, 15.135], [9.981, 4.622, 17.2], [4.323, 10.191, 17.848], [5.086, 5.802, 16.666], [0.13, 6.09, 13.961], [2.82, 9.736, 12.739], [4.488, 2.23, 15.029], [6.406, 0.311, 15.369], [5.812, 1.526, 14.22], [2.247, 9.561, 14.41], [5.33, 0.315, 12.981], [8.355, 10.413, 16.098], [7.733, 8.862, 14.631], [3.599, 0.944, 16.384], [3.249, 6.631, 14.913], [0.489, 9.46, 13.716], [1.915, 0.492, 15.338], [8.671, 9.592, 17.994], [9.273, 4.954, 14.124], [1.643, 7.184, 17.952]]}, "run_times": ["melt and quench of 2 cells with the learned potential PET-MAD, 64 runs (168 atoms): 2,061 to 5,232 s each on 4 vCPUs (AMD EPYC, Intel Xeon).", "r²SCAN relaxation, 128 runs (168 atoms): 105 to 713 s each on 16 vCPUs (AMD EPYC, Intel Xeon).", "HSE06 single point, 3 runs (168 atoms): 410 to 518 s each on 16 vCPUs (AMD EPYC)."]}